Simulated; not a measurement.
{"formula": "Cs2Sn(NH2)6", "space_group": "P-3", "property": "one free layer's structure and bands, and the energy to peel it off the crystal", "method": {"name": "r²SCAN+rVV10, with HSE06 for the gap that is marked so", "program": "dft", "known_error": "In our tests its exfoliation energies lay within the wide scatter of measurements for three crystals and 35% under the one measurement for a fourth, the gaps of 11 monolayers were on average a fifth narrower than tunnelling spectra give on a substrate (which itself narrows them), and the ionisation energies of three dichalcogenides were within 0.15 eV of the usual values on a substrate, so that with the narrow gaps their affinities came out 0.4 to 0.6 eV too large, while wide-gap BN's ionisation energy was 1.5 eV too small. Those tests were all without HSE06."}, "notes": ["The layers touch through hydrogen atoms and may be held by hydrogen bonds, which hold none of the crystals in our tests.", "The layer's other figures leave out spin–orbit coupling.", "The shortest contact between the crystal's layers is H–H.", "The layer was relaxed with about 14 Å of vacuum between its images, keeping its symmetry, and wasn't tested for distortions or unstable vibrations. Its cell is converged to about 0.3% by its stress, with any steps made between relaxations in fixed cells.", "The space group and the ground state are the bulk crystal's, as are the sizes of the errors in the later notes, though their warnings about the method hold for the layer too.", "The remaining notes are on the crystal's structure and ground state.", "The gap in r²SCAN+rVV10 is typically 20 to 30% too narrow, by our tests."], "caution": "Some of these results are doubtful; see the notes after them.", "values": {"exfoliation_energy_meV_per_Å2": 20.1, "exfoliation_energy_meV_per_atom": 39, "layer_band_gap_eV": 3.13, "layer_gap_is_direct": true, "layer_valence_top_at": "Γ", "layer_conduction_bottom_at": "Γ", "layer_band_gap_hse06_eV": 3.68, "layer_band_gap_with_spin_orbit_eV": 3.1, "layer_ionisation_energy_eV": 4.07, "layer_electron_affinity_eV": 0.93, "layer_magnetic_order": "none", "layer_thickness_between_outermost_nuclei_Å": 4.41, "layer_strain_when_freed_percent": 0.4, "layer_spacing_in_the_crystal_Å": 5.55, "shortest_contact_between_layers_Å": 1.98}, "structure": {"free_layer": {"layer_group_in_its_standard_setting": "p-3", "cell": {"a": 6.897, "b": 6.897, "gamma": 120.0}, "columns": ["element", "x", "y", "height_Å"], "atoms": [["Cs", 0.6667, 0.3333, -1.11], ["Cs", 0.3333, 0.6667, 1.11], ["Sn", 0.0, 0.0, 0.0], ["N", 0.101, 0.8045, -1.246], ["N", 0.1955, 0.2965, -1.246], ["N", 0.7035, 0.899, -1.246], ["N", 0.2965, 0.101, 1.246], ["N", 0.8045, 0.7035, 1.246], ["N", 0.899, 0.1955, 1.246], ["H", 0.0548, 0.8112, -2.206], ["H", 0.1888, 0.2435, -2.206], ["H", 0.7565, 0.9452, -2.206], ["H", 0.1285, 0.3986, -1.305], ["H", 0.2702, 0.8715, -1.305], ["H", 0.6014, 0.7298, -1.305], ["H", 0.3986, 0.2702, 1.305], ["H", 0.7298, 0.1285, 1.305], ["H", 0.8715, 0.6014, 1.305], ["H", 0.2435, 0.0548, 2.206], ["H", 0.8112, 0.7565, 2.206], ["H", 0.9452, 0.1888, 2.206]], "relaxed_in": "r²SCAN+rVV10"}, "bulk_crystal": {"cell": {"a": 6.869, "c": 5.554}, "sites": [["Cs", "2d", "1/3", "2/3", 0.2402], ["Sn", "1a", 0, 0, 0], ["N", "6g", 0.1071, 0.3028, 0.7824], ["H", "6g", 0.0682, 0.2584, 0.6064], ["H", "6g", 0.1269, 0.7226, 0.7853]], "relaxed_in": "r²SCAN+rVV10", "starting_structure": "a calculated one from the Materials Project"}}, "ground_state": {"method": "r²SCAN+rVV10", "program": "dft", "energy_above_hull_meV_per_atom": 0, "magnetic_order": "none"}, "notes_on_the_results": {"notes": ["Where the edges lie is less sure than the gap, since other valleys may come close.", "In HSE06, by the DFT code, at the same positions and without spin–orbit coupling, the layer's gap is 3.68 eV, direct or nearly so. The crystal's gap in HSE06 is 4.25 eV.", "In the DFT code's r²SCAN+rVV10, the layer's gap is 3.10 eV with spin–orbit coupling and 3.13 eV without.", "The lowest empty level lies so near the vacuum's that it may be a diffuse state, which spreads out from the layer's faces. Its depth, and so the gap and the affinity, can depend much on the functional."]}, "run_times": {"this_property": ["r²SCAN+rVV10 single point, 12 runs (21 atoms): from 6 s to 26 s (both of those: 80 k-points) on 4 vCPUs, summing to 2.9 min.", "r²SCAN+rVV10 relaxation in a fixed cell, 2 runs (21 atoms, 16 k-points, cell with vacuum): 7 s (4 steps) and 12 s (8 steps) on 16 vCPUs (AMD EPYC).", "r²SCAN+rVV10 relaxation in a fixed cell, 3 runs (21 atoms): from 18 s (80 k-points, 8 steps) to 24 s (16 k-points, cell with vacuum, 5 steps) on 4 vCPUs, summing to 64 s.", "r²SCAN+rVV10 single point with band energies, 4 runs (21 atoms, cell with vacuum): from 6 s (16 k-points, bands at 7 k-points) to 8 s (12 k-points, bands at 16 k-points) on 16 vCPUs (AMD EPYC), summing to 29 s.", "HSE06 single point with band energies (21 atoms, 9 k-points, bands at 1 k-point, cell with vacuum): 19 s on 16 vCPUs (AMD EPYC).", "HSE06 single point (21 atoms, 36 k-points): 9 s on 16 vCPUs (AMD EPYC).", "r²SCAN+rVV10+SOC single point with band energies (21 atoms, 9 k-points, bands at 7 k-points, cell with vacuum): 14 s on 16 vCPUs (AMD EPYC).", "Together these used 40 vCPU-minutes."]}}